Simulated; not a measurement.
{"material": "amorphous SiO₂/largely crystalline HfO₂ with an oxide layer of 75% Ti and 25% Hg", "family": "dipole layers between amorphous silica and largely crystalline hafnia", "design": {"dopant": "Ti", "codopant": "Hg", "share": 25}, "added_cations_1e14_per_cm2": {"Hg": 1.81, "Ti": 5.44}, "method": "Learned potentials made this structure. NEP89 quenched the two films, and PET-MAD relaxed them, and then, with every mass set to 25 u, melted the middle of the stack at 5000 K, held it at 3200 K for 4.5 ps, cooled it to 1400 K in 9 ps and then to 100 K, and relaxed it. r²SCAN at 500 eV (PAW, Γ point, dipole correction) then relaxed it for up to 12 steps, towards 0.12 eV/Å. Atoms tagged 0 stayed where the potentials put them, and those tagged 2 moved as one body. The undoped stacks' and crystalline oxides' values were calculated beforehand in the DFT code, with the same PAW files. A threshold shift is the vacuum step of a blank, which is the same stack with a layer of HfO₂, less this stack's.", "check_against_measurements": "This method missed its check: for six elements, differences between mean shifts were 0.32 V off, where 0.25 was allowed and predicting no change gives 0.44. That supports a large change's direction, and not its size. The other quantities are unchecked. No measured shift was compared for Hg. Measured with Ti alone, in other stacks: about +0.25 V for 1 nm of its oxide (Maeng et al., Applied Physics Letters 96, 082905, 2010).", "limits": "There is no silicon channel, gate metal or fixed charge, and the layer was put at the interface by hand. The potentials have no explicit long-range electrostatics. PET-MAD's energies favour large dipoles more than r²SCAN's do, so it probably exaggerates differences between layers. The slab's free faces can set its gap. The melt's height is fixed by an assumed volume for each oxide, which the added thickness mostly repeats.", "note": "This is one small glass. Its step scatters from glass to glass by 0.6 to 1.2 V, depending on the layer, so only the mean of many is a prediction. A state's shares are as the DFT code divides it among the atoms, and another division would give other shares.", "zero_of_the_shifts": "The blank only adds HfO₂ to HfO₂, which should shift nothing, yet its vacuum step lies 0.26 ± 0.05 V from that of the stack with no layer, for an unknown cause. So the zero of these shifts is unsure by about that much, and those from the blank were mostly more negative than the measured ones.", "threshold_shift_of_all_cells_V": {"mean": -0.39, "standard_error": 0.068, "cells": 112, "mean_from_the_stack_with_no_layer": -0.12}, "r2SCAN": {"vacuum_step_hafnia_less_silica_eV": -0.216, "slab_gap_eV": 1.065, "highest_filled_state_shares": {"O": 0.95, "Si": 0.0, "Hf": 0.05, "Ti": 0.0, "Hg": 0.0}, "lowest_empty_state_shares": {"O": 0.45, "Si": 0.02, "Hf": 0.01, "Ti": 0.04, "Hg": 0.47}, "threshold_shift_V": -1.429, "largest_force_left_eV_per_angstrom": 0.517, "dopants": {"Hg": {"effective_coordination_number": 2.74, "oxygen_bond_angstrom": 2.211, "share_of_its_oxygens_on_Si": 0.67, "share_of_its_oxygens_on_Hf": 0.33}, "Ti": {"effective_coordination_number": 4.66, "oxygen_bond_angstrom": 1.882, "share_of_its_oxygens_on_Si": 0.32, "share_of_its_oxygens_on_Hf": 0.71}}, "Si_O_Si_bridges": 42, "oxygens_on_one_Si": 12, "O_O_bonds": 0}, "structure_from_the_learned_potentials": {"cell_angstrom": [10.5, 10.5, 29.0], "elements": "O O O O O O Si Si Si O O O Si O Si Si Si Si O O O O O Si O O O Si O O Si O O O Si O O O Si O O Si O O O O O Si Si O Si O O O O O Si O O Si O Si O Si Si Si O O Si O O O O Hf Hf O Hf Hf O O Hf O O O Hf O O O O O O O Hf O Hf O O O O O Hf Hf O O O Hf Hf Hf O Hf O Hf O O O Hf O Hf O O O O O Hf O O O O O Hf O O Hf O Hf O O O Hf O O Hf Hf O Ti Hg O Ti O O O O O O Ti O Ti O O O O O O Hg Ti Ti", "tags": "1100110000001101000110000111010110110110110000010000101110000101010101111222211212222121212221212122212221121111211212122121111222121111111122121111111111111111111111", "positions_angstrom": [[1.288, 6.129, 14.54], [3.563, 5.061, 10.865], [2.245, 6.961, 6.08], [9.739, 0.756, 5.294], [8.938, 9.897, 11.916], [7.81, 10.138, 9.544], [4.377, 3.445, 6.862], [8.325, 4.834, 6.642], [2.793, 5.748, 7.009], [3.972, 4.904, 6.229], [1.731, 2.239, 8.932], [9.006, 8.667, 5.621], [5.015, 10.305, 12.288], [1.563, 1.27, 14.029], [6.05, 4.673, 8.87], [9.248, 10.308, 10.397], [5.438, 9.182, 6.698], [8.047, 7.608, 6.418], [8.058, 1.578, 7.064], [1.58, 1.546, 11.43], [3.632, 7.568, 10.756], [2.16, 9.079, 7.831], [0.265, 2.458, 6.87], [9.608, 6.411, 8.653], [4.755, 3.789, 8.422], [6.899, 3.892, 9.992], [1.725, 7.834, 12.612], [3.314, 7.72, 12.364], [3.973, 8.956, 6.023], [8.47, 4.428, 11.989], [6.451, 1.424, 6.942], [7.216, 2.106, 12.035], [2.066, 5.299, 16.696], [10.213, 9.863, 7.501], [9.838, 4.878, 11.268], [0.172, 3.697, 10.548], [1.187, 9.284, 5.423], [5.539, 6.09, 9.474], [2.492, 1.711, 12.768], [9.506, 5.06, 7.755], [9.392, 6.013, 10.174], [0.787, 5.022, 15.659], [5.422, 9.258, 8.341], [1.712, 4.614, 7.48], [3.032, 2.526, 6.748], [6.487, 8.022, 6.292], [5.645, 2.652, 6.23], [3.931, 6.275, 9.842], [9.346, 2.083, 6.204], [3.34, 6.514, 8.321], [2.411, 8.58, 6.295], [6.914, 4.845, 7.489], [5.559, 6.547, 16.371], [8.411, 7.38, 8.027], [0.059, 9.391, 9.892], [9.836, 1.313, 10.083], [0.704, 2.183, 10.251], [0.404, 7.352, 8.424], [8.251, 6.157, 5.705], [1.647, 2.975, 7.503], [6.047, 0.08, 6.138], [0.557, 6.903, 13.256], [5.942, 1.275, 8.475], [7.092, 3.635, 11.602], [10.173, 9.781, 5.88], [6.19, 10.366, 9.323], [8.738, 3.546, 5.72], [5.382, 10.29, 10.697], [0.667, 8.96, 8.445], [2.878, 3.297, 12.871], [4.117, 9.031, 12.754], [3.945, 1.024, 12.464], [4.101, 1.024, 15.081], [2.163, 4.622, 22.174], [9.16, 4.615, 22.18], [0.411, 0.48, 21.882], [0.416, 7.205, 23.275], [7.563, 8.432, 19.508], [4.507, 3.99, 17.699], [7.414, 5.731, 21.895], [5.624, 0.3, 18.371], [7.414, 0.482, 21.889], [5.665, 6.061, 23.706], [0.395, 3.202, 21.691], [3.912, 1.952, 23.275], [0.094, 4.734, 18.818], [2.161, 0.812, 23.692], [3.796, 9.518, 18.086], [5.66, 3.25, 23.66], [6.429, 2.308, 16.034], [2.171, 8.505, 23.638], [3.93, 8.454, 21.687], [0.407, 1.953, 23.274], [5.61, 9.745, 16.43], [3.921, 7.207, 23.275], [3.451, 8.244, 15.367], [9.167, 8.502, 23.652], [7.573, 4.914, 18.171], [2.167, 6.065, 23.698], [2.155, 3.252, 23.641], [5.666, 9.867, 22.171], [0.708, 2.952, 19.45], [9.163, 0.807, 23.7], [3.916, 0.482, 21.88], [5.671, 8.503, 23.65], [9.186, 5.985, 17.935], [3.9, 8.088, 19.575], [5.666, 4.616, 22.183], [4.005, 1.515, 17.729], [4.154, 2.991, 19.531], [2.38, 1.805, 19.895], [2.235, 0.407, 18.404], [5.658, 0.807, 23.698], [5.667, 1.763, 19.658], [2.335, 4.392, 19.877], [7.41, 1.953, 23.282], [3.622, 6.581, 18.132], [9.162, 9.866, 22.173], [2.091, 7.082, 20.032], [9.169, 6.06, 23.704], [3.92, 3.203, 21.694], [0.829, 3.45, 15.315], [3.918, 5.729, 21.89], [6.864, 8.28, 15.89], [7.58, 10.229, 18.214], [5.372, 4.553, 20.06], [0.355, 9.975, 18.284], [9.154, 3.25, 23.658], [7.408, 3.2, 21.697], [2.164, 9.871, 22.167], [9.175, 9.634, 20.081], [0.412, 5.728, 21.889], [3.705, 6.276, 15.654], [2.183, 9.566, 20.041], [0.362, 8.379, 19.615], [9.83, 5.459, 16.144], [3.828, 6.444, 13.3], [9.119, 7.111, 19.754], [5.744, 5.521, 18.296], [5.628, 9.57, 19.981], [0.41, 8.452, 21.689], [7.418, 7.207, 23.282], [4.562, 2.745, 16.024], [7.42, 8.451, 21.692], [4.051, 4.627, 12.663], [6.884, 1.775, 14.08], [9.512, 1.882, 19.2], [3.74, 9.939, 15.923], [4.203, 4.417, 14.859], [9.742, 1.101, 16.381], [6.998, 7.645, 14.035], [7.898, 7.643, 17.541], [2.028, 0.106, 16.367], [0.302, 5.616, 12.296], [8.219, 8.919, 13.43], [8.25, 9.54, 15.098], [1.882, 5.861, 18.641], [6.361, 10.2, 13.164], [0.586, 7.129, 18.038], [9.737, 7.743, 13.533], [1.294, 2.18, 17.649], [5.81, 4.31, 12.378], [5.819, 7.205, 19.449], [7.018, 7.424, 11.19], [0.872, 1.637, 15.764], [9.31, 0.513, 18.099]]}, "structure_after_r2SCAN": {"cell_angstrom": [10.5, 10.5, 29.0], "elements": "O O O O O O Si Si Si O O O Si O Si Si Si Si O O O O O Si O O O Si O O Si O O O Si O O O Si O O Si O O O O O Si Si O Si O O O O O Si O O Si O Si O Si Si Si O O Si O O O O Hf Hf O Hf Hf O O Hf O O O Hf O O O O O O O Hf O Hf O O O O O Hf Hf O O O Hf Hf Hf O Hf O Hf O O O Hf O Hf O O O O O Hf O O O O O Hf O O Hf O Hf O O O Hf O O Hf Hf O Ti Hg O Ti O O O O O O Ti O Ti O O O O O O Hg Ti Ti", "tags": "1100110000001101000110000111010110110110110000010000101110000101010101111222211212222121212221212122212221121111211212122121111222121111111122121111111111111111111111", "positions_angstrom": [[1.649, 6.533, 14.222], [3.5, 5.401, 10.85], [2.245, 6.961, 6.08], [9.739, 0.756, 5.294], [8.879, 10.227, 11.726], [7.831, 10.119, 9.378], [4.377, 3.445, 6.862], [8.325, 4.834, 6.642], [2.793, 5.748, 7.009], [3.972, 4.904, 6.229], [1.731, 2.239, 8.932], [9.006, 8.667, 5.621], [4.887, 10.634, 12.249], [1.532, 1.676, 13.869], [6.05, 4.673, 8.87], [9.245, 10.423, 10.17], [5.438, 9.182, 6.698], [8.047, 7.608, 6.418], [8.058, 1.578, 7.064], [1.486, 1.72, 11.382], [4.029, 7.89, 10.484], [2.16, 9.079, 7.831], [0.265, 2.458, 6.87], [9.608, 6.411, 8.653], [4.755, 3.789, 8.422], [6.87, 3.851, 9.994], [1.805, 7.738, 11.865], [3.388, 8.041, 11.982], [3.973, 8.956, 6.023], [8.443, 4.422, 11.968], [6.451, 1.424, 6.942], [6.97, 2.212, 12.199], [2.135, 5.878, 16.486], [10.213, 9.863, 7.501], [9.79, 4.909, 11.227], [0.09, 3.789, 10.401], [1.187, 9.284, 5.423], [5.657, 6.124, 9.544], [2.47, 2.065, 12.629], [9.506, 5.06, 7.755], [9.318, 6.092, 10.195], [0.923, 5.573, 15.409], [5.422, 9.258, 8.341], [1.712, 4.614, 7.48], [3.032, 2.526, 6.748], [6.487, 8.022, 6.292], [5.645, 2.652, 6.23], [4.023, 6.45, 9.77], [9.346, 2.083, 6.204], [3.34, 6.514, 8.321], [2.411, 8.58, 6.295], [6.914, 4.845, 7.489], [5.679, 7.204, 15.833], [8.411, 7.38, 8.027], [0.057, 9.446, 9.875], [9.801, 1.416, 9.855], [0.648, 2.278, 10.159], [0.404, 7.352, 8.424], [8.251, 6.157, 5.705], [1.647, 2.975, 7.503], [6.047, 0.08, 6.138], [0.801, 6.987, 12.889], [5.942, 1.275, 8.475], [7.021, 3.683, 11.618], [10.173, 9.781, 5.88], [6.199, 10.378, 9.3], [8.738, 3.546, 5.72], [5.588, 10.429, 10.778], [0.667, 8.96, 8.445], [2.828, 3.662, 12.7], [3.703, 9.52, 12.407], [3.943, 1.46, 12.249], [4.149, 1.768, 14.891], [2.295, 5.59, 21.785], [9.292, 5.584, 21.791], [0.543, 1.448, 21.493], [0.548, 8.173, 22.886], [7.604, 9.365, 19.111], [4.677, 4.932, 17.3], [7.546, 6.699, 21.506], [5.788, 1.309, 17.961], [7.546, 1.45, 21.5], [5.797, 7.029, 23.317], [0.527, 4.17, 21.302], [4.044, 2.92, 22.886], [0.153, 5.665, 18.491], [2.293, 1.78, 23.303], [3.921, 10.463, 17.732], [5.792, 4.218, 23.27], [6.412, 2.66, 16.244], [2.303, 9.473, 23.249], [4.062, 9.422, 21.298], [0.539, 2.921, 22.885], [5.712, 10.41, 16.163], [4.053, 8.175, 22.885], [3.522, 8.902, 15.099], [9.299, 9.47, 23.263], [7.751, 5.731, 17.774], [2.299, 7.033, 23.309], [2.286, 4.22, 23.252], [5.798, 10.835, 21.781], [0.768, 3.875, 19.143], [9.295, 1.775, 23.311], [4.048, 1.45, 21.491], [5.803, 9.471, 23.261], [9.285, 6.902, 17.498], [4.035, 9.02, 19.217], [5.798, 5.584, 21.794], [3.984, 2.494, 17.496], [4.252, 3.944, 19.205], [2.437, 2.76, 19.588], [2.329, 1.311, 18.15], [5.79, 1.775, 23.309], [5.767, 2.706, 19.291], [2.434, 5.32, 19.499], [7.542, 2.921, 22.893], [3.696, 7.488, 17.651], [9.294, 10.834, 21.784], [2.233, 7.999, 19.64], [9.301, 7.028, 23.315], [4.052, 4.171, 21.304], [0.878, 4.043, 14.973], [4.05, 6.697, 21.501], [6.699, 8.942, 15.358], [7.691, 11.092, 17.872], [5.513, 5.497, 19.659], [0.474, 10.845, 17.984], [9.286, 4.218, 23.269], [7.54, 4.168, 21.308], [2.296, 10.839, 21.778], [9.277, 10.559, 19.676], [0.544, 6.696, 21.5], [3.728, 6.954, 15.492], [2.329, 10.466, 19.686], [0.462, 9.253, 19.242], [10.006, 6.216, 15.75], [4.074, 6.956, 13.011], [9.197, 8.057, 19.266], [5.958, 6.415, 17.919], [5.759, 10.503, 19.581], [0.542, 9.421, 21.3], [7.55, 8.175, 22.892], [4.652, 3.455, 15.851], [7.552, 9.419, 21.303], [4.017, 4.971, 12.653], [6.889, 1.863, 14.306], [9.575, 2.792, 18.959], [3.786, 10.607, 15.691], [4.2, 5.02, 14.582], [9.706, 1.782, 16.069], [7.262, 7.96, 13.308], [7.773, 8.431, 17.064], [2.119, 0.821, 16.143], [0.264, 5.579, 12.302], [8.716, 9.117, 13.152], [8.422, 9.854, 14.709], [1.965, 6.753, 18.298], [5.908, 10.376, 13.488], [0.701, 8.012, 17.632], [10.113, 7.986, 13.235], [1.246, 2.951, 17.345], [5.843, 4.664, 12.273], [5.894, 8.111, 19.059], [6.519, 6.893, 11.717], [0.863, 2.256, 15.548], [9.407, 1.369, 17.921]]}, "run_times": ["melt and quench of 2 cells with the learned potential PET-MAD, 64 runs (166 atoms): 3,304 to 5,383 s each on 4 vCPUs (AMD EPYC, Intel Xeon).", "r²SCAN relaxation, 123 runs (166 atoms): 114 to 1,283 s each on 16 vCPUs (AMD EPYC, Intel Xeon).", "HSE06 single point, 4 runs (166 atoms): 434 to 530 s each on 16 vCPUs (AMD EPYC)."]}